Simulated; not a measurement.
{"formula": "Ca3Ni3PdO8", "space_group": "R-3m", "property": "Bader charges", "method": {"name": "r²SCAN+U (U = 2.4 eV on Ni), with Bader's analysis of the density", "program": "our DFT code", "known_error": "In our tests on over 100 crystals, our DFT code's and VASP's mean charges of an element differed by 0.01 e in the median, and by about 0.3 e at most, in perchlorates, where our DFT code's match a calculation with all the electrons."}, "notes": ["Sites are numbered by element in the order of the structure's list, and are given only where an element's atoms differ by 0.05 e or more.", "A Bader charge is not an oxidation state: in a salt it's usually smaller, and in an alloy it also counts how the atoms share the space.", "Our own script averages the atoms' charges, and gives any maximum of the density on a bond between two like atoms of a non-metal or metalloid to those atoms.", "The remaining notes are on the crystal's structure and ground state.", "In our tests on oxides of divalent Mn or Ni, the gap in r²SCAN with a U was mostly too narrow, by up to 1.8 eV.", "r²SCAN+U can choose the wrong magnetic order, or give one to a crystal that really has none."], "values": {"mean_charges_e": {"Ca": 1.53, "Ni": 1.29, "Pd": 1.34, "O": -1.23}, "charges_of_unlike_sites_e": {"O1": -1.38, "O2": -1.18}, "mean_basin_volumes_Å3": {"Ca": 11.0, "Ni": 9.5, "Pd": 11.0, "O": 12.8}}, "structure": {"cell": {"a": 6.257, "c": 15.488}, "sites": [["Ca", "9d", 0.5, 0, 0.5], ["Ni", "9e", 0.5, 0, 0], ["Pd", "3a", 0, 0, 0], ["O", "6c", 0, 0, 0.2584], ["O", "18h", 0.1598, 0.8402, 0.0687]], "relaxed_in": "r²SCAN+U (U = 2.4 eV on Ni)", "starting_structure": "a calculated one from the Alexandria database"}, "ground_state": {"method": "r²SCAN+U", "program": "our DFT code", "energy_above_hull_meV_per_atom": 40, "magnetic_order": "antiferromagnetic"}, "run_times": {"this_property": ["Our DFT code, r²SCAN+U single point with Bader charges (30 atoms, 108 k-points, spin-polarised): 49 s on 16 vCPUs (AMD EPYC)."]}}